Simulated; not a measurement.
{"formula": "InGaAs2", "space_group": "R3m", "property": "second-order optical susceptibility", "method": {"name": "r²SCAN perturbation theory to third order, for the electrons at low frequency with the ions held, on the structure from r²SCAN+rVV10", "program": "The DFT code, with our own scripts for the figures over directions", "known_error": "The error of these figures isn't known, since our tests against measurement counted no such run."}, "notes": ["The response has local fields but no excitons, and keeps r²SCAN's own gap, which is about 0.2 eV on its k-mesh, though a mesh can miss the band edges."], "caution": "Some of these results are doubtful; see the notes after them.", "values": {"powder_d_pm_per_V": null, "largest_d_with_pump_and_harmonic_polarised_alike_pm_per_V": null}, "structure": {"cell": {"a": 4.147, "c": 20.384}, "sites": [["In", "3a", 0, 0, 0], ["Ga", "3a", 0, 0, 0.4995], ["As", "3a", 0, 0, 0.1291], ["As", "3a", 0, 0, 0.619]], "relaxed_in": "r²SCAN+rVV10", "starting_structure": "a calculated one from the Alexandria database"}, "ground_state": {"method": "r²SCAN+rVV10", "program": "dft", "energy_above_hull_meV_per_atom": 34, "magnetic_order": "none"}, "notes_on_the_results": {"notes": ["This run failed a check, so its figures are only in these notes, as calculated, and aren't given as values. In r²SCAN+rVV10 the gap is only 0.16 eV, under our limit of 0.3 eV, below which a response of third order may be far off. In r²SCAN+rVV10 the least direct gap is only 0.16 eV, under our limit of 0.7 eV, below which a response of third order depends strongly on the gap, and may not be converged.", "d = χ⁽²⁾/2 in pm/V, with x along a and z along c: d₃₁ = −388, d₃₃ = +265, d₂₂ = +56.2, and symmetry gives the rest.", "Kurtz and Perry's root mean square over orientations, as for a powder, is 366 pm/V. With the pump and its harmonic polarised alike, d reaches 440 pm/V, at θ = 60° from z and φ = 30° from x.", "The electrons' refractive index at low frequency is 3.708 for light polarised across c and 3.570 along it. Miller's ratio, the powder's d over the cube of the mean susceptibility of 12.4, is 0.191 pm/V. The run bounds its own numerical error at 0.70 pm/V in an entry of d.", "The remaining notes are on the crystal's structure and ground state.", "Another structure of this formula, one from Alexandria in space group I-42d, lies 25 meV per atom below the crystal.", "In r²SCAN+rVV10, a gap as narrow as this crystal's is often half the real one, or less."]}, "run_times": {"this_property": ["r²SCAN DFPT Raman tensors and χ⁽²⁾ with their ground state (4 atoms, 6×6×6 k-mesh, 15×15×15 k-mesh for the density and further k-points of its own for the field's response): 7.2 min on 16 vCPUs (AMD EPYC)."]}}